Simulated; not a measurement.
{"formula": "YNi11Si", "space_group": "C2/m", "property": "magnetic ground state among collinear orders", "method": {"name": "r²SCAN", "program": "dft", "known_error": "On metals of V to Ni other than oxides and halides in our tests, it told rightly whether a magnet has a net moment or is an antiferromagnet in 82 of 96, made strong magnets' net moments 14% too large on average, and gave moments to 13 of 22 that have no magnetic order. Its competing phases and elements may have used any of our builds. Put on one zero, their energies agreed within 0.13 meV per atom in nine of ten, but about one magnetic run in fifty ended in another state."}, "notes": ["The moments are spins alone, and a site's is that within a sphere whose radius is about 0.4 of its atom's shortest bond.", "A label such as Ni1 counts that element's sites, in the structure's order.", "Moments that are too large can reverse the polarisation's sign, as they do in iron.", "In our tests r²SCAN made most magnetic metals' net moments too large, a few by over half. A weak moment can be several times too large, and even a large one may not be real."], "caution": "Some of these results are doubtful; see the notes after them.", "values": {"magnetic_order": "ferromagnetic", "kind_of_order_is_decided_in_this_method": true, "net_moment_μB_per_formula_unit": 5.08, "magnetisation_T": 0.39, "site_moments_μB": {"Y": -0.07, "Ni1": 0.28, "Ni2": 0.65, "Ni3": 0.43, "Ni4": 0.63}, "spin_polarisation_at_fermi_level_percent": -62, "list_of_orders": [{"order": "parallel spins", "energy_meV_per_magnetic_atom": 0}, {"order": "spins opposed in none of the Ni4–Ni4 pairs at 2.37 Å and all at 2.74 Å (0.5 μB on only 4/11 of the Ni)", "energy_meV_per_magnetic_atom": 19.3}, {"order": "spins opposed in all of the Ni4–Ni4 pairs at 2.37 Å and none at 2.74 Å (0.4 μB on only 5/11 of the Ni)", "energy_meV_per_magnetic_atom": 23}]}, "structure": {"cell": {"a": 4.619, "b": 11.499, "c": 6.156, "beta": 110.16}, "sites": [["Y", "2a", 0, 0, 0], ["Ni", "2c", 0, 0, 0.5], ["Ni", "4e", 0.25, 0.25, 0], ["Ni", "8j", 0.1029, 0.3877, 0.2289], ["Ni", "8j", 0.1661, 0.178, 0.3536], ["Si", "2d", 0, 0.5, 0.5]], "relaxed_in": "r²SCAN", "starting_structure": "a calculated one from the Alexandria database"}, "ground_state": {"method": "r²SCAN", "program": "dft", "energy_above_hull_meV_per_atom": 42}, "notes_on_the_results": {"notes": ["By their coarse meshes of k-points, the list's energies can be several meV off.", "The polarisation is averaged over about 0.1 eV, and is negative since it favours the minority spin.", "This is the lowest state found from 22 collinear starts. The list's distances and energies, per magnetic atom, are from rougher runs with fewer k-points, on the structure relaxed from parallel spins. With the two compared states relaxed and with the full k-points, the best other state lies 19.3 meV per magnetic atom higher. The list leaves out further states, from +25 up. The atoms that count as magnetic here are 10/11 of the Ni."]}}